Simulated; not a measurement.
{"series": "XPS lines: one dangling bond's passivants (at H174, a dangling bond on N, backed by three Ga) in a stack of SiO₂ on the polar faces of GaN, by the passivant", "what_changes": "the passivant. The atom with the hole differs too, as each member says", "about": "These values are gathered from the members' own records, and the series may have further members that aren't given here. A pair of members is compared in the methods that have both. The methods disagree on it if two put it in opposite orders, each by more than any stated margin, and it's otherwise too close to tell if one is within that margin. Signs are counted likewise. A percentage is null where the mean size is within the margin. Agreement between methods doesn't show that they're right.", "quantities": [{"quantity": "the change that the defect makes in an atom's Ga 2p binding energy, in eV, with the defect in charge 0", "methods_and_checks": ["XPS binding energies by ΔSCF in VASP 6.6.1, with plane waves to 420 eV and PAW potentials, in the screened hybrid HSE06, the meta-GGA r²SCAN and the GGA PBEsol, each self-consistent. A binding energy is the total energy with one core electron taken from one atom, less the ground state's, with the atoms held. The valence electrons relax about the hole. The hole is spherical and has no spin, and the other core electrons are frozen, so there are no multiplets, spin–orbit splittings, satellites or widths. The structures were relaxed beforehand in our DFT code's HSE06. The runs have the one k-point (¼, ¼, ¼). The electron leaves the cell, and the hole's periodic images are removed by this study's own solution of Komsa and Pasquarello's model, with the layers' calculated optical permittivities. That leaves a lone hole at its nearest interface, with the thick layer on each side going on for ever, and with any layer of under 8.5 Å between them as it is. No layer has free carriers. The defect has the lowest form that a search found near its site, from starts that were built by rule or proposed by learned potentials. It's named as it was built, and its bonds show what it became. Only a few of the added and near atoms have a hole. Most near ones were picked for a bond to an added atom or for the largest change of their potential in our DFT code, so they aren't typical. Each charge has the spin that a search for lower electronic states found in our DFT code, and keeps it with the hole. Of the charges that stayed at the defect, those given are up to three that HSE06 has lowest as the Fermi level crosses the gap of GaN, with the one at its top, and the neutral one of a bare O vacancy. None under −4 was tried, and those over +4 only for some impurities and added protons. The defect's own images are removed by that model too, with static permittivities, and its cell is lined up with the clean stack at the far atoms. Each binding energy is calculated as a difference from the same line in a gas. A shift uses no measured value. The valence edge of GaN is its bulk's, at the layer's middle in the clean stack, in each functional's own bands, and a crystal's includes spin–orbit coupling. Its distance from this cell's last filled level is our DFT code's, with r²SCAN's for PBEsol. A measurement from the Fermi level is higher by that level's height over the edge. Against measurements, this study's HSE06 values (r²SCAN's at metals) were off on average by 0.32 eV (28.4%) in 55 shifts of atoms at interfaces or defects (with the right sign in 50 of the 51 of 0.3 eV or more), 0.33 eV (12.1%) in 16 shifts between layers (with the right sign in 16 of the 16 of 0.3 eV or more) and 0.42 eV (42% of a typical shift of 1 eV) in 38 lines counted from another element's or from a metal's Fermi level. Our marks are 25% with nine right signs in ten for each of the first two groups, and 0.5 eV for the third. By those, the first misses. Without GeO₂'s values, whose miss led us to change Ge's PAW file, the first group was 0.29 eV (26.6%) off, and the first misses. 49 more measured values have no calculated one. A measured peak's assignment to a bonding is itself often inferred, and some were measured on another shell, as Ga's and Ge's 3d. Of the shifts in the first two groups, Ga's 6 were 0.39 eV (55%) off, too small. As a test of the frozen core, HSE06's shifts between gas molecules were set against all-electron ΔSCF in PySCF: Ga 2p was, on average over 2 shifts, 0.08 eV (5%) too large. Each value is one atom's, in one small model, and atoms of one bonding differ by a few tenths of an eV in a glass. The core is frozen but for the hole."], "members": [{"member": "a dangling bond on N, backed by three Ga, with O in place of the N (built at H174 and N15), 1.0 Å into the GaN from interface 2: Ga29, bonded to the added O, with bonds to three N and one O", "HSE06": 0.24, "r²SCAN": 0.22, "PBEsol": 0.21}, {"member": "a dangling bond on N, backed by three Ga, with S in place of the N (built at H174 and N15), 0.4 Å into the GaN from interface 2: Ga30, bonded to the added S, with bonds to three N and one S", "HSE06": 0.04, "r²SCAN": 0.04, "PBEsol": 0.03}], "agreement": {"margin": 0.1, "all methods": {"on_each_member's_sign": {"agree": 1, "disagree": 0, "too_close_to_tell": 1}, "on_each_pair's_order": {"agree": 1, "disagree": 0}}, "r²SCAN against HSE06": {"on_each_member's_sign": {"agree": 1, "disagree": 0, "too_close_to_tell": 1}, "on_each_pair's_order": {"agree": 1, "disagree": 0}, "mean_difference": -0.01, "mean_absolute_difference_as_percent_of_the_mean_size": 7.1, "mean_absolute_difference_in_changes_between_members_as_percent_of_their_mean_size": 10.0}, "PBEsol against HSE06": {"on_each_member's_sign": {"agree": 1, "disagree": 0, "too_close_to_tell": 1}, "on_each_pair's_order": {"agree": 1, "disagree": 0}, "mean_difference": -0.02, "mean_absolute_difference_as_percent_of_the_mean_size": 14.3, "mean_absolute_difference_in_changes_between_members_as_percent_of_their_mean_size": 10.0}}}, {"quantity": "the change that the defect makes in an atom's O 1s binding energy, in eV, with the defect in charge 0", "methods_and_checks": ["XPS binding energies by ΔSCF in VASP 6.6.1, with plane waves to 420 eV and PAW potentials, in the screened hybrid HSE06, the meta-GGA r²SCAN and the GGA PBEsol, each self-consistent. A binding energy is the total energy with one core electron taken from one atom, less the ground state's, with the atoms held. The valence electrons relax about the hole. The hole is spherical and has no spin, and the other core electrons are frozen, so there are no multiplets, spin–orbit splittings, satellites or widths. The structures were relaxed beforehand in our DFT code's HSE06. The runs have the one k-point (¼, ¼, ¼). The electron leaves the cell, and the hole's periodic images are removed by this study's own solution of Komsa and Pasquarello's model, with the layers' calculated optical permittivities. That leaves a lone hole at its nearest interface, with the thick layer on each side going on for ever, and with any layer of under 8.5 Å between them as it is. No layer has free carriers. The defect has the lowest form that a search found near its site, from starts that were built by rule or proposed by learned potentials. It's named as it was built, and its bonds show what it became. Only a few of the added and near atoms have a hole. Most near ones were picked for a bond to an added atom or for the largest change of their potential in our DFT code, so they aren't typical. Each charge has the spin that a search for lower electronic states found in our DFT code, and keeps it with the hole. Of the charges that stayed at the defect, those given are up to three that HSE06 has lowest as the Fermi level crosses the gap of GaN, with the one at its top, and the neutral one of a bare O vacancy. None under −4 was tried, and those over +4 only for some impurities and added protons. The defect's own images are removed by that model too, with static permittivities, and its cell is lined up with the clean stack at the far atoms. Each binding energy is calculated as a difference from the same line in a gas, and put on an absolute scale by the measured O 1s at 539.9 eV in H₂O (as given in Huang, J. Chem. Theory Comput., 20, 7990, 2024). A shift uses no measured value. The valence edge of GaN is its bulk's, at the layer's middle in the clean stack, in each functional's own bands, and a crystal's includes spin–orbit coupling. Its distance from this cell's last filled level is our DFT code's, with r²SCAN's for PBEsol. A measurement from the Fermi level is higher by that level's height over the edge. Against measurements, this study's HSE06 values (r²SCAN's at metals) were off on average by 0.32 eV (28.4%) in 55 shifts of atoms at interfaces or defects (with the right sign in 50 of the 51 of 0.3 eV or more), 0.33 eV (12.1%) in 16 shifts between layers (with the right sign in 16 of the 16 of 0.3 eV or more) and 0.42 eV (42% of a typical shift of 1 eV) in 38 lines counted from another element's or from a metal's Fermi level. Our marks are 25% with nine right signs in ten for each of the first two groups, and 0.5 eV for the third. By those, the first misses. Without GeO₂'s values, whose miss led us to change Ge's PAW file, the first group was 0.29 eV (26.6%) off, and the first misses. 49 more measured values have no calculated one. A measured peak's assignment to a bonding is itself often inferred, and some were measured on another shell, as Ga's and Ge's 3d. Of the shifts in the first two groups, O's 12 were 0.50 eV (32.1%) off. As a test of the frozen core, HSE06's shifts between gas molecules were set against all-electron ΔSCF in PySCF: O 1s was, on average over 15 shifts, 0.02 eV (1%) off. Each value is one atom's, in one small model, and atoms of one bonding differ by a few tenths of an eV in a glass. The core is frozen but for the hole."], "members": [{"member": "a dangling bond on N, backed by three Ga, with O in place of the N (built at H174 and N15), 1.0 Å into the GaN from interface 2: O166, 3.0 Å from the defect's centre, with bonds to one Ga and one Si", "HSE06": -0.12, "r²SCAN": -0.11, "PBEsol": -0.13}, {"member": "a dangling bond on N, backed by three Ga, with S in place of the N (built at H174 and N15), 0.4 Å into the GaN from interface 2: O166, 2.8 Å from the defect's centre, with bonds to one Ga and one Si", "HSE06": -0.35, "r²SCAN": -0.35, "PBEsol": -0.33}], "agreement": {"margin": 0.1, "all methods": {"on_each_member's_sign": {"agree": 2, "disagree": 0}, "on_each_pair's_order": {"agree": 1, "disagree": 0}}, "r²SCAN against HSE06": {"on_each_member's_sign": {"agree": 2, "disagree": 0}, "on_each_pair's_order": {"agree": 1, "disagree": 0}, "mean_difference": 0.005, "mean_absolute_difference_as_percent_of_the_mean_size": 2.1, "mean_absolute_difference_in_changes_between_members_as_percent_of_their_mean_size": 4.3}, "PBEsol against HSE06": {"on_each_member's_sign": {"agree": 2, "disagree": 0}, "on_each_pair's_order": {"agree": 1, "disagree": 0}, "mean_difference": 0.005, "mean_absolute_difference_as_percent_of_the_mean_size": 6.4, "mean_absolute_difference_in_changes_between_members_as_percent_of_their_mean_size": 13.0}}}]}